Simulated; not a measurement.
{"title": "Next cycle's ligand exchange, on α-cristobalite SiO₂(101) with 4.9 single silanols per nm²: first MgCp₂ binds at O–H and loses Cp as CpH; then H₂O replaces the grafted group's Cp with OH, releasing CpH; and in this step SiMe₃(NMe₂) binds at the grafted group's O–H and loses NMe₂ as HNMe₂", "sort": "next cycle's ligand exchange", "process": "Steps of this sort occur in an inhibitor's adsorption for area-selective deposition. These molecules and this surface are one of many combinations that were calculated for comparison, and need not be a working process.", "equation": "Mg–O–H* + SiMe₃(NMe₂) → Mg–O–SiMe₃* + HNMe₂", "notation": "A star marks what is bound to the surface. The atoms before a grafted atom count the surface's hydrogens that its ligands have taken, and it may be bonded to more. Cp is cyclopentadienyl, Me is methyl and NMe₂ is dimethylamido.", "surface": "α-cristobalite SiO₂(101) with 4.9 single silanols per nm², carrying the product of O–H* + MgCp₂ → O–Mg(C₅H₅)* + CpH, and then of O–Mg(C₅H₅)* + H₂O → O–Mg(OH)* + CpH. As first prepared, its Mg atom was bonded to two O and one OH of the face's own", "molecules": ["MgCp₂, bis(cyclopentadienyl)magnesium", "H₂O, water", "SiMe₃(NMe₂), (dimethylamino)trimethylsilane (DMATMS)", "HNMe₂, dimethylamine"], "series": [{"series": "on α-cristobalite SiO₂(101) with 4.9 single silanols per nm²: first MgCp₂ binds at O–H and loses Cp as CpH; then H₂O replaces the grafted group's Cp with OH, releasing CpH; and in this step a precursor of Si binds at the grafted group's O–H and loses NMe₂ as HNMe₂", "what_changes": "the rest of the precursor", "here": "SiMe₃(NMe₂)"}, {"series": "on α-cristobalite SiO₂(101) with 4.9 single silanols per nm², at a grafted M–OH: SiMe₃(NMe₂) binds at O–H and loses NMe₂ as HNMe₂", "what_changes": "the hydroxide or amide that is grafted beneath", "here": "Mg(OH)"}], "method": {"slab": "The slab was cut from the bulk crystal, with two sheets of tetrahedra. Its lowest layers are held at the bulk's places, and their cut bonds are capped with H. Its top was annealed with the learned potential PET-MAD-S 1.6, and r²SCAN+rVV10 then chose among several forms. The cell has r²SCAN+rVV10's own lattice constants. For this record DFT relaxed all but the 40 held atoms of the slab's 114 (MgSi₃₂H₁₆O₆₅), in a periodic cell of 12.86 by 12.86 Å at 99° (1.63 nm²) that is 27.5 Å high. Any DFT that went into making the slab beforehand, as for its lattice constants, was done in our DFT code, another plane-wave PAW code.", "dft": "Plane-wave PAW DFT in VASP 6.6.1, with a cutoff of 500 eV, the Γ point alone, Gaussian smearing of 0.01 eV and a dipole correction. Each gas is one molecule in a box, at the same cutoff. The PAW datasets are VASP's C_GW_new, H_GW, Mg, N_GW_new, O_GW_new and Si, whose projectors are applied in real space on slabs. Structures were converged on r²SCAN+rVV10's own forces, to 0.03 eV/Å unless a doubt says otherwise, by our optimiser, in which a learned potential only chooses the next point. Each energy is then a single point from a fresh start, with its total moment held at a whole number. Where a closed shell on a slab had orbitals that polarise easily, or a narrow gap, a start with opposed moments was tried too, and a triplet if that won, if the gap was narrow or, in r²SCAN+rVV10, if one atom had filled and empty levels close together. A molecule with a small gap was tried at other total moments. Other methods began from r²SCAN+rVV10's moments, and on a slab kept an open shell's total. The lowest state is given, and that search can miss a lower one. The values in HSE06-D3(BJ), rev-vdW-DF2 and RPBE are such single points on r²SCAN+rVV10's structures, and not those methods' own minima or saddles. RPBE has no dispersion term, so can put a state that dispersion binds, as it does a large adsorbed molecule, far too high. Short launches in RPBE start each run, seed its spins, and print the charges of r²SCAN+rVV10's orbitals, which they then hold still. Their energies and forces, of which VASP can warn, aren't used.", "search": "Paths were searched with the potential PET-MAD (PET-MAD-S 1.6, learned from r²SCAN without spin), with D3(BJ) added. From 3 choices of reacting atoms it relaxed 217 poses with the bonds half made, tried to climb from 35 of them to saddles, and drove the bonds from 20 other starts, and found 26 paths, repeats included. The choices were of these sorts: at an OH bonded to one Mg, with that group's own hydrogen; at an OH bonded to one Mg, whose proton is passed on by an OH bonded to one Si; at an OH bonded to one Mg, whose proton is passed on by an OH bonded to one Mg and one Si. A second learned potential made 162 further searches for saddles and relaxed 200 poses of the adsorbed gas. 2 of the lowest paths were then tried in DFT. The record gives one that runs downhill from the gas if there is one, and otherwise the lowest, preferring those without side reactions. Each saddle has a negative curvature in DFT, and was followed down on both sides. A lower path, or another reaction altogether, may exist. Any barrier between the gas and the path's start wasn't searched for in DFT.", "clusters": "A value “on a cluster” is the slab's in HSE06-D3(BJ), plus the named method's less HSE06-D3(BJ)'s on C5H25MgNO4Si3, which is cut from each structure around the reacting atoms, with H on its 8 cut bonds. A gas is its own cluster. Those runs are PySCF's, all-electron and scalar-relativistic (X2C), with density fitting and no counterpoise correction. The functionals are in x2c-TZVPPall with added diffuse functions, and the VV10 and rVV10 terms are evaluated on densities that were converged without them. Whatever the cluster leaves out, such as most of a molecule's binding by dispersion, stays the hybrid's. As a test of the cut, the change from r²SCAN+rVV10 to HSE06-D3(BJ) in the reaction energy differs by 0.03 eV between cluster and slab, or 4% of that value. In six other cases, ωB97M-V's values on a cluster lay a mean 0.07 eV (6%) from its values on the whole slab in our DFT code, mostly binding more, and 0.19 eV (25%) for one adsorption.", "zero_point_terms": "They are harmonic, from the vibrations of 10 atoms at and around the reacting bonds, with all the others held. Each is for r²SCAN+rVV10's own states, and needn't suit a method whose value is between others. None is given for a value whose free molecule isn't wholly among those atoms. DFT's are from central differences of 0.03 Å, which soften the turning of an X–H, so that a free H₂'s or HF's reads up to about 200i cm⁻¹. "}, "known_errors": ["This sort of step missed our check against measurements. Against 4 measured apparent activation energies, of silanes with silica's OH and of water with Al–CH₃, with zero-point terms added, r²SCAN+rVV10 was off by 0.27 eV on average (31% of their mean size), and too low in 2. On the same structures the error was 0.26 eV (30%) in HSE06-D3(BJ), 0.28 eV (33%) in rev-vdW-DF2, 0.48 eV (56%) in RPBE. Of 5 differences over 0.3 eV between those cases, r²SCAN+rVV10 had the right sign in 3, and was off by 0.45 eV (55%) on average. One reference was measured in supercritical CO₂, and one is our slope through two measured rates. No barrier of a metal precursor, or on a nitride, was checked. As a rough test of energies, one molecule's ligand exchanges in r²SCAN+rVV10 released this share of a whole cycle's measured heat, which includes the film's condensation: 72% for Al₂O₃. These checks, and any counts of repeated searches, are from calculations in our DFT code, another code. On our DFT code's structures for 81 cases, VASP's barriers and energies differed from that code's by a mean 0.016 eV in r²SCAN+rVV10 (1.4% of their mean size), by 0.009 eV or less in HSE06-D3(BJ) and RPBE (under 1%), and by 0.031 eV in rev-vdW-DF2 (3%). In the 38 quickest of 64 cases that were repeated whole, r²SCAN+rVV10's values differed by a median 0.013 eV (1%). But three of those searches ended with another path or site, and had values up to fourfold, or 1.5 eV, apart.", "In 97 random steps of this kind, searched with one potential, a second search with twice the tries found a path more than 0.1 eV lower, or one with no barrier, in 16, where barriers averaged 0.9 eV. Three slower ones hadn't ended, and neither search can find a mechanism that wasn't among its routes.", "In our DFT code, a finer k-mesh moved barriers and reaction energies by under 0.01 eV on average (under 1%), and by 0.17 eV at most.", "Energies are electronic ones, extrapolated to no smearing, with no zero-point, thermal or entropy terms and no spin–orbit coupling. They hold for this slab and coverage, and the slab's size wasn't varied for this case."], "doubts": ["Some of these results are doubtful; see the notes after them."], "reacting_bonds": {"site_and_mechanism": "at an OH bonded to one Mg, with that group's own hydrogen", "bonds_to_form": ["H114–N129", "Si115–O113"], "bonds_to_break": ["O113–H114"], "bonds_free_to_break_or_stay": ["Si115–N129"]}, "outcome": "One saddle was found on the path. The path's largest rise is from the path's end to the products apart.", "values": [{"quantity": "barrier, for a part of the step"}, {"quantity": "saddle's energy from the gas, for a part of the step"}, {"quantity": "reverse barrier, for a part of the step, with further reactions"}, {"quantity": "largest rise, with further reactions"}, {"quantity": "adsorption energy"}, {"quantity": "reaction energy"}, {"quantity": "reaction energy to the lowest product found"}, {"quantity": "reaction energy before anything leaves, with further reactions"}, {"quantity": "desorption energy of what leaves, with further reactions"}], "notes": ["Where two minima follow each other on the path, the saddle between them wasn't located. They can differ in conformation or in bonding.", "In the search for the lowest product the protons around the graft could move. So its bridging O usually keeps an H, with a neighbouring group having lost one instead, and the graft can gain a further bond to the surface. The equation shows neither.", "No rate is given, since the barrier or the vibrations that were calculated don't support one.", "HSE06-D3(BJ)'s exact exchange is on VASP's coarser grid (PRECFOCK = Fast). "], "states": {"about": "All of these are r²SCAN+rVV10's, unless a key names another method. An atom's number is its place in the cell, and a bonded neighbour is any atom within about 1.3 times the sum of the covalent radii, which at a saddle can be a mere contact. Energies count from the surface before the step, with any arriving gas far away. An imaginary wavenumber is from DFT's curvature along a direction that the optimiser's model gave, so its size is roughly a lower limit. Stiff vibrations are the harmonic ones above 1300 cm⁻¹, of the atoms around the reacting bonds alone. A slab's gap and edges are those of the whole thin slab at its k-points, surface states and underside included, so they aren't the material's own. Where a molecule has no bound empty level, its LUMO is a state of its box. The dipole is the whole cell's, and is positive where its positive end is on top. Bader's charges are from VASP's smooth valence density, in basins that critic2 found, and in tests lay up to 0.23 e from those of our DFT code (about 6% of Si's, and 10% of H's). ", "in_order": [{"state": "the surface before the step", "is": "a minimum", "lengths_Å": {"O113–H114": 0.96}, "stiff_vibrations_per_cm": [3831], "bonded_neighbours_Å": {"O113": "H114 0.96, H109 0.99, Mg112 1.99", "H114": "O113 0.96"}, "bader_charges_e": {"O113": -1.35, "H114": 0.68}, "gap_eV": {"r²SCAN+rVV10": 5.73, "HSE06-D3(BJ)": 6.62}, "band_edges_from_the_vacuum_eV": {"r²SCAN+rVV10": {"highest_filled": -7.03, "lowest_empty": -1.3}, "HSE06-D3(BJ)": {"highest_filled": -7.9, "lowest_empty": -1.29}}, "dipole_e_Å": 0.34}, {"state": "the arriving gas", "is": "a molecule of SiC₅H₁₅N", "lengths_Å": {"Si115–N129": 1.73}, "bonded_neighbours_Å": {"Si115": "N129 1.73, C116 1.87, C120 1.87, C124 1.88", "N129": "C128 1.45, C130 1.45, Si115 1.73"}, "bader_charges_e": {"Si115": 2.87, "N129": -1.52}, "homo_lumo_gap_eV": {"r²SCAN+rVV10": 4.74, "HSE06-D3(BJ)": 5.12}}, {"state": "the path's start", "is": "a minimum", "energy_eV": -1.05, "lengths_Å": {"H114–N129": 1.51, "Si115–O113": 3.67, "O113–H114": 1.07, "Si115–N129": 1.78}, "stiff_vibrations_per_cm": [1540, 2017], "bonded_neighbours_Å": {"O113": "H109 0.97, H114 1.07, Mg112 1.95", "H114": "O113 1.07", "Si115": "N129 1.78, C116 1.86, C120 1.86, C124 1.87", "N129": "C130 1.47, C128 1.47, Si115 1.78"}, "bader_charges_e": {"O113": -1.4, "H114": 0.64, "Si115": 2.83, "N129": -1.49, "sum over the atoms from the gas": 0.12}, "gap_eV": {"r²SCAN+rVV10": 5.21, "HSE06-D3(BJ)": 6.01}, "dipole_e_Å": 0.61}, {"state": "intermediate 1", "is": "a minimum", "energy_eV": -0.51, "lengths_Å": {"H114–N129": 1.02, "Si115–O113": 1.98, "O113–H114": 2.17, "Si115–N129": 1.97}}, {"state": "the saddle", "is": "a saddle", "energy_eV": -0.48, "lengths_Å": {"H114–N129": 1.02, "Si115–O113": 1.85, "O113–H114": 2.26, "Si115–N129": 2.08}, "angles_deg": {"O113–H114–N129": 91, "Si115–N129–H114": 105, "H114–O113–Si115": 76, "N129–Si115–O113": 79}, "stiff_vibrations_per_cm": [1450, 3428], "bonded_neighbours_Å": {"O113": "H109 0.97, Si115 1.85, Mg112 1.93", "H114": "N129 1.02", "Si115": "O113 1.85, C120 1.87, C116 1.91, C124 1.92, N129 2.08", "N129": "H114 1.02, C130 1.48, C128 1.48, Si115 2.08"}, "bader_charges_e": {"O113": -1.49, "H114": 0.46, "Si115": 2.87, "N129": -1.27}, "gap_eV": {"r²SCAN+rVV10": 5.03, "HSE06-D3(BJ)": 5.74}, "dipole_e_Å": 0.41, "other_bonds_since_the_reactants": "O78–Mg112 parted"}, {"state": "the path's end", "is": "a minimum", "energy_eV": -1.69, "lengths_Å": {"H114–N129": 1.02, "Si115–O113": 1.64, "O113–H114": 2.97, "Si115–N129": 3.67}, "stiff_vibrations_per_cm": [1463, 3418], "bonded_neighbours_Å": {"O113": "Si115 1.64, Mg112 1.92", "H114": "N129 1.02", "Si115": "O113 1.64, C120 1.87, C124 1.87, C116 1.87", "N129": "H114 1.02, H109 1.13, C130 1.47, C128 1.48"}, "bader_charges_e": {"O113": -1.56, "H114": 0.5, "Si115": 2.9, "N129": -1.22}, "gap_eV": {"r²SCAN+rVV10": 5.52, "HSE06-D3(BJ)": 6.32}, "dipole_e_Å": 0.72, "other_bonds_since_the_reactants": "H109–N129 formed, and H109–O113 parted"}, {"state": "the surface after the step", "is": "a minimum", "lengths_Å": {"Si115–O113": 1.69}, "bonded_neighbours_Å": {"O113": "H109 0.99, Si115 1.69, Mg112 1.98", "Si115": "O113 1.69, C124 1.85, C120 1.86, C116 1.86"}, "bader_charges_e": {"O113": -1.52, "Si115": 2.89}, "gap_eV": {"r²SCAN+rVV10": 5.74, "HSE06-D3(BJ)": 6.68}, "band_edges_from_the_vacuum_eV": {"r²SCAN+rVV10": {"highest_filled": -6.65, "lowest_empty": -0.9}, "HSE06-D3(BJ)": {"highest_filled": -7.51, "lowest_empty": -0.83}}, "dipole_e_Å": 0.63}, {"state": "the leaving gas", "is": "a molecule of C₂H₇N", "lengths_Å": {"H114–N129": 1.01}, "stiff_vibrations_per_cm": [1473, 3490], "bonded_neighbours_Å": {"H114": "N129 1.01", "N129": "H114 1.01, C130 1.45, C128 1.45"}, "bader_charges_e": {"H114": 0.39, "N129": -1.14}, "homo_lumo_gap_eV": {"r²SCAN+rVV10": 5.13, "HSE06-D3(BJ)": 5.61}}]}, "structures": {"about": "Positions in Å of the reacting groups and the atoms that hold them, with the vacuum along +z. The slab is periodic in its plane, so two bonded atoms may be printed a cell apart. The minima and saddles are r²SCAN+rVV10's.", "the path's start": "H109 4.05 12.40 15.67; Mg112 2.03 12.96 14.42; O113 3.31 12.99 15.89; H114 3.71 13.89 16.28; Si115 3.34 16.12 17.80; C116 1.81 16.60 16.87; H117 1.38 15.76 16.30; H118 1.04 16.96 17.57; H119 2.00 17.40 16.15; C120 2.94 14.99 19.23; H121 2.20 15.46 19.88; H122 3.81 14.76 19.85; H123 2.51 14.04 18.88; C124 4.26 17.63 18.39; H125 5.16 17.36 18.95; H126 3.63 18.24 19.04; H127 4.57 18.26 17.55; C128 4.60 15.82 15.38; N129 4.38 15.18 16.69; C130 5.66 14.74 17.26; H131 3.64 16.07 14.92; H132 5.11 15.11 14.71; H133 5.22 16.72 15.45; H134 5.50 14.26 18.23; H135 6.36 15.57 17.38; H136 6.12 14.00 16.59", "the saddle": "H109 3.83 12.09 15.44; Mg112 1.68 12.94 14.69; O113 3.21 12.72 15.84; H114 5.37 13.28 15.46; Si115 3.74 13.57 17.39; C116 1.90 14.06 17.54; H117 1.24 13.19 17.42; H118 1.67 14.52 18.50; H119 1.65 14.79 16.77; C120 4.32 11.99 18.23; H121 4.69 12.17 19.25; H122 5.13 11.52 17.66; H123 3.51 11.26 18.28; C124 4.38 14.94 18.58; H125 5.43 14.85 18.87; H126 3.79 14.84 19.49; H127 4.21 15.96 18.22; C128 4.89 15.24 15.28; N129 5.29 14.07 16.10; C130 6.65 14.27 16.65; H131 3.95 15.04 14.77; H132 5.66 15.46 14.54; H133 4.78 16.11 15.93; H134 6.89 13.46 17.34; H135 6.69 15.22 17.17; H136 7.38 14.28 15.83", "the path's end": "H109 4.34 13.54 16.07; Mg112 1.95 12.99 14.57; O113 2.98 13.18 16.17; H114 5.79 13.27 15.20; Si115 2.18 13.37 17.59; C116 0.37 13.03 17.26; H117 0.21 12.03 16.84; H118 -0.23 13.10 18.17; H119 -0.05 13.77 16.55; C120 2.83 12.18 18.87; H121 2.28 12.25 19.81; H122 3.89 12.37 19.10; H123 2.76 11.15 18.51; C124 2.38 15.13 18.21; H125 3.43 15.36 18.45; H126 1.80 15.31 19.12; H127 2.05 15.84 17.45; C128 5.38 15.28 15.44; N129 5.41 13.88 15.92; C130 6.18 13.70 17.17; H131 4.80 15.32 14.51; H132 6.39 15.64 15.26; H133 4.89 15.90 16.19; H134 6.15 12.65 17.45; H135 5.72 14.30 17.96; H136 7.21 14.03 17.02"}, "notes_on_the_results": {"doubts": ["The search met a form of the surface 0.41 eV below the one that it began from, and energies count from the lower. A state that doesn't share that form may be too high by about as much.", "O113–H114 parted between the path's start and intermediate 1, where no saddle was located, so the saddles given are those of other parts of the step.", "Intermediate 1 lies 0.54 eV above the path's start. No path up to it was converged, so a higher saddle may lie there.", "By the path's end, H109–N129 formed, and H109–O113 parted too. The equation doesn't show that, and the energies include it."]}, "run_times": ["search for the lowest product with the learned potential PET-MAD and D3(BJ), 3 runs (125 to 136 atoms): 639 to 857 s each on 16 vCPUs (AMD EPYC).", "first guesses at the step's saddles with the learned potential PET-MAD and D3(BJ), 3 runs (125 to 136 atoms): 562 to 702 s each on 16 vCPUs (AMD EPYC).", "relaxations with a learned potential, and not DFT, 4 runs (114 to 136 atoms): 38 to 55 s each on one shared H100.", "checks of the proposed structures with the learned potential PET-MAD and D3(BJ), 4 runs (125 to 136 atoms): 41 to 1,152 s each on 8 vCPUs (AMD EPYC, Intel Xeon).", "search for the step's paths with the learned potential PET-MAD and D3(BJ) (136 atoms): 7,352 s on 16 vCPUs (AMD EPYC).", "searches for saddles and their ends with a learned potential, and not DFT, 3 runs (136 atoms): 38 to 743 s each on one shared H100.", "relaxations with the learned potential PET-MAD and D3(BJ), 2 runs (126 atoms): 65 to 215 s each on 16 vCPUs (Intel Xeon).", "single points of a molecule or a capped cluster in HSE06-D3(BJ), ωB97M-V, r²SCAN+rVV10, in a triple-zeta basis, in PySCF, 3 runs (10 to 22 atoms): 35 to 131 s each on 8 vCPUs (AMD EPYC).", "single points of a molecule or a capped cluster in HSE06-D3(BJ), ωB97M-V, r²SCAN+rVV10, in a triple-zeta basis, in PySCF, 4 runs (29 to 39 atoms): 171 to 317 s each on 16 vCPUs (AMD EPYC)."]}